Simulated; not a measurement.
{"formula": "C2H8N10O2", "space_group": "P2_1/c", "property": "band gap", "method": {"name": "HSE06, without phonons or spin–orbit coupling, but for the values that name the coupling", "program": "dft", "known_error": "In our tests on crystals of molecules or rare-gas atoms, HSE06's gap was 2 to 4.6 eV narrower than our G₀W₀'s and 3.8 narrower than one measured band gap, though 0.3 above one edge of absorption."}, "notes": ["Coordinates of k are in the reciprocal axes of the conventional cell."], "structure": {"cell": {"a": 3.503, "b": 14.344, "c": 7.383, "beta": 101.38}, "sites": [["C", "4e", 0.0242, 0.0283, 0.4236], ["H", "4e", 0.2521, 0.1811, 0.7472], ["H", "4e", 0.3773, 0.7181, 0.5838], ["H", "4e", 0.3588, 0.6123, 0.6906], ["H", "4e", 0.3414, 0.1279, 0.9564], ["O", "4e", 0.1415, 0.6775, 0.968], ["N", "4e", -0.037, 0.1216, 0.4134], ["N", "4e", 0.034, 0.1515, 0.2519], ["N", "4e", 0.1301, 0.0012, 0.2673], ["N", "4e", 0.1326, 0.0782, 0.1662], ["N", "4e", 0.4655, 0.1606, 0.8576]], "relaxed_in": "r²SCAN+rVV10", "starting_structure": "a calculated one from the Materials Cloud three-dimensional crystals database, as copied in the data set Massive Atomic Diversity"}, "values": {"band_gap_eV": 4.29, "gap_type": "indirect", "valence_top_at": "zone-boundary point k = (0.5, 0, −0.5)", "conduction_bottom_at": "Γ", "least_direct_gap_eV": 4.58, "least_direct_gap_at": "zone-boundary point k = (0.5, 0, 0)", "band_gap_with_spin_orbit_eV": 4.29}, "ground_state": {"method": "r²SCAN+rVV10", "program": "dft", "energy_above_hull_meV_per_atom": 330, "band_gap_eV": 3.37, "magnetic_order": "none"}, "notes_on_the_results": {"notes": ["Spin–orbit coupling doesn't change the gap in r²SCAN on this structure, and so is taken not to change HSE06's."]}, "run_times": {"this_property": ["HSE06 single point with band energies (44 atoms, 20 k-points, bands at 7 k-points): 41 s on 16 vCPUs (Intel Xeon).", "r²SCAN single point (44 atoms, 24 k-points): 21 s on 4 vCPUs (Intel Xeon).", "r²SCAN single point (44 atoms, 120 k-points): 17 s on 16 vCPUs (Intel Xeon).", "r²SCAN single point with band energies, 2 runs (44 atoms, 24 k-points): 12 s (bands at 36 k-points) and 22 s (bands at 110 k-points) on 16 vCPUs (Intel Xeon).", "r²SCAN+SOC single point with band energies (44 atoms, 24 k-points, with a search for the band edges over many further k-points): 21 s on 16 vCPUs (Intel Xeon).", "Together these used 32 vCPU-minutes.", "Of these, the runs added for a study of the band edges with spin–orbit coupling (methods run: r²SCAN, r²SCAN+SOC) used 21 vCPU-minutes.", "A calculation may also rest on runs that weren't added for it."]}}